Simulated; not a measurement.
{"formula": "Bi2FeO6", "space_group": "P4_2/mnm", "property": "surface energy and work function", "of": {"face": "(0 0 1)", "terminations": ["FeO2, with BiO2 at 1.58 Å beneath it as cut", "BiO2, with BiO2 at 1.78 Å beneath it as cut"]}, "method": {"name": "r²SCAN on a slab", "program": "dft", "known_error": "In our r²SCAN tests on four faces of Fe and Ni, work functions were 0.25 to 1.0 eV too low, and Fe's mean surface energy matched measurement; other magnets' are untested."}, "notes": ["The slab was started in the crystal's magnetic order, and no other was tried at the face.", "The surface stress is rough: in our test on one face of a metal, it went from 0.8 to 1.9 N/m with the mesh and the thickness.", "The moments are sizes, for each element's outermost atoms, however deep those lie. Each is within a sphere whose radius is about 0.4 of its atom's shortest bond, so a change in that bond at the face changes the value by that alone.", "The cut breaks 8.4 Bi–O (2.15 to 2.20 Å) and 8.4 Fe–O (1.96 to 2.09 Å) bonds per nm², for the two new faces together.", "The slab's two sides differ, so its energy and stress are their means, and any pair of numbers is in the order of the terminations.", "The slab's atoms weren't shaken in DFT, so any distortion that orders the orbitals at the face may have been missed. In our tests with a U on six faces whose ions have a choice of orbitals, shaking lowered two surface energies, by 12 and 23%.", "The slab is bare and stoichiometric. A learned potential (PET-OMat) chose its cut and starting positions, from which r²SCAN relaxed it, with its middle held. A reconstruction may have been missed, and no other thickness was tried.", "The values leave out spin–orbit coupling.", "The remaining notes are on the crystal's structure and ground state.", "Without a U, r²SCAN can turn an insulating oxide or halide with moments into a metal.", "r²SCAN can give a metal moments that are too large, or that the real one lacks, and can choose the wrong order."], "caution": "Some of these results are doubtful; see the notes after them.", "structure": {"cell": {"a": 4.873, "c": 9.885}, "sites": [["Bi", "4e", 0, 0, 0.3337], ["Fe", "2a", 0, 0, 0], ["O", "4f", 0.2933, 0.2933, 0], ["O", "8j", 0.3126, 0.3126, 0.3429]], "relaxed_in": "r²SCAN", "starting_structure": "a guess, made by putting other elements into another crystal's structure, and relaxing or resizing it with learned potentials", "slab": {"atoms": 144, "thickness_A": 19.8, "surface_cell": {"a": 4.88, "b": 19.48, "gamma": 90.0}}}, "values": {"mean_surface_energy_J_per_m2": 0.82, "work_function_eV": [6.67, 5.66], "mean_tensile_surface_stress_averaged_over_directions_N_per_m": 0.3, "outer_atoms_move_out_from_slab_middle_A": [{"Fe": -0.29, "O": {"least": -0.09, "greatest": 0.62}}, {"Bi": -0.05, "O": {"least": -0.33, "greatest": -0.21}}], "moment_within_spheres_of_topmost_atoms_μB": [{"Fe": 2.62}, {"Fe": 3.75}], "their_moment_within_spheres_in_the_crystal_μB": [{"Fe": 3.72}, {"Fe": 3.72}]}, "ground_state": {"method": "r²SCAN", "program": "dft", "energy_above_hull_meV_per_atom": 78, "magnetic_order": "antiferromagnetic"}, "notes_on_the_results": {"notes": ["Relaxing moves O atoms by up to 1.1 Å, so the values are of a face that has rearranged, and may no longer end as it was cut.", "In r²SCAN+U (U = 2.5 eV on Fe) the crystal is a metal. Here it's relaxed and cut without the U, which our slabs keep only for closed shells, or for magnets with a clear gap. The slab's d or f electrons may still have settled in other orbitals than the crystal's, which isn't checked directly.", "Another cut of this face gives 0.43 J/m².", "The remaining notes are on the crystal's structure and ground state.", "In its magnetic order, a distortion shifts atoms by up to 0.06 Å, which is averaged out in the structure that is given."]}, "run_times": {"this_property": ["The learned potential PET-OMat, first guess at the structure, which DFT may not use (72 atoms): 15 s on 4 vCPUs (AMD EPYC).", "The learned potential PET-OMat, screening and relaxations of candidate slabs, 4 runs: from 14 s (at most 96 atoms) to 2.6 min (at most 153 atoms, 1 face) on 16 vCPUs, summing to 6.7 min.", "r²SCAN relaxation in a fixed cell, 4 runs (spin-polarised, cell with vacuum): from 6.1 min (72 atoms, 32 k-points, 9 steps) to 30 min (144 atoms, 16 k-points, 23 steps) on 16 vCPUs (AMD EPYC), summing to 50 min.", "r²SCAN relaxation in a fixed cell (144 atoms, 16 k-points, spin-polarised, cell with vacuum, 17 steps): 28 min on 32 vCPUs (AMD EPYC).", "r²SCAN single point, 7 runs (spin-polarised): from 3.8 min (72 atoms, 60 k-points, cell with vacuum) to 12 min (144 atoms, 36 k-points, cell with vacuum) on 16 vCPUs, summing to 44 min.", "r²SCAN single point (144 atoms, 36 k-points, spin-polarised, cell with vacuum): 8.4 min on 32 vCPUs (AMD EPYC).", "r²SCAN single point with band energies (72 atoms, 48 k-points, bands at 18 k-points, spin-polarised, cell with vacuum): 7.2 min on 16 vCPUs (AMD EPYC).", "Together these used 48 vCPU-hours.", "These runs were for 5 cuts of its faces together."]}}